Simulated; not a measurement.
{"formula": "Dy4Ni13C4", "space_group": "Cmmm", "property": "orbital make-up of the electronic states", "method": {"name": "r²SCAN, with Löwdin's projections of the states", "program": "our DFT code", "known_error": "In our tests on 61 crystals, our DFT code and VASP agreed within 0.05 eV on a centre and 1 point on a share nine times in ten, but another choice of orbitals often changes a share by 10 to 60% of itself, and typically moves a centre by 0.1 eV, or by 0.3 for an early metal's d and 0.7 for a metal's p."}, "notes": ["Our DFT code projects the states on free atoms' orbitals, made orthogonal by Löwdin's method, and our own script averages over energy, so counts and shares are approximate.", "A shell's centre is the mean energy of the middle 80% of its filled states, over all its element's atoms, and its marks are the means around their 10% and 90% points. Its count includes its share of the bonds, so a formally empty shell has one too.", "Energies are from the Fermi level, and states are counted down to −12 eV, or −17 for Dy 5d and C 2p. A shell may have gaps between its marks, so its centre is a mean and needn't be a level. Weight in a distant band can pull a mark far out, and the centre too.", "Densities of states are of both spins, and are converged to about 5%, except beside narrow peaks and in dips. Those at the Fermi level are averaged over about 0.1 eV, so beside a steep edge they take in its tail.", "The rest of the states lies in shells that aren't named, such as most elements' outer s, or in no orbital, as between the atoms. Most metals' empty p shells aren't projected on, so their neighbours' counts and shares take in part of that weight.", "The d shell of Dy is wide enough to take in part of the neighbours' states, so its weight in the filled states and at the Fermi level can be too high.", "The remaining notes are on the crystal's structure and ground state.", "Dy is calculated as trivalent, with its 4f electrons held in the core, so their moment and levels are left out. Its PAW file is pslibrary's, regenerated with an added f projector that was set by agreement with VASP."], "values": {"filled_shells": {"Dy 5d": {"electrons_per_atom": 2.3, "centre_eV": -2.93, "lower_mark_eV": -6.2, "upper_mark_eV": -0.8}, "Ni 3d": {"electrons_per_atom": 8.8, "centre_eV": -2.17, "lower_mark_eV": -3.9, "upper_mark_eV": -0.9}, "C 2p": {"electrons_per_atom": 3.5, "centre_eV": -5.61, "lower_mark_eV": -7.9, "upper_mark_eV": -2.0}}, "states_at_the_fermi_level_per_eV_per_atom": 0.47, "mean_states_per_eV_per_atom_in_ranges_from_the_fermi_level": {"−1.5 to 0 eV": 1.21, "−0.3 to 0 eV": 0.47, "0 to 0.3 eV": 0.51, "0 to 1.5 eV": 0.43}, "shares_at_the_fermi_level_percent": {"Ni 3d": 68, "Dy 5d": 10, "C 2p": 10, "the rest": 13}, "states_at_the_fermi_level_per_eV_per_atom_of_its_element": {"Dy 5d": 0.25, "Ni 3d": 0.52, "C 2p": 0.24}}, "structure": {"cell": {"a": 11.631, "b": 11.872, "c": 3.831}, "sites": [["Dy", "4g", 0.1526, 0, 0], ["Dy", "4i", 0, 0.3122, 0], ["Ni", "2c", 0.5, 0, 0.5], ["Ni", "4e", 0.25, 0.25, 0], ["Ni", "4g", 0.3772, 0, 0], ["Ni", "8q", 0.1077, 0.1771, 0.5], ["Ni", "8q", 0.1821, 0.3918, 0.5], ["C", "4f", 0.25, 0.25, 0.5], ["C", "4j", 0, 0.0572, 0.5]], "relaxed_in": "r²SCAN", "starting_structure": "a calculated one from the Materials Project"}, "ground_state": {"method": "r²SCAN", "program": "our DFT code", "energy_above_hull_meV_per_atom": 1, "magnetic_order_without_4f_moments": "none"}, "notes_on_the_results": {"notes": ["Within 1.5 eV of the Fermi level the density of states, per eV and atom and averaged over about 0.1 eV, is highest (2.24) at the lower end of that range. Within 1.5 eV of the Fermi level it is lowest (0.33) at +0.60 eV."]}, "run_times": {"this_property": ["Our DFT code, r²SCAN single point with density of states (21 atoms, 225 k-points, 1,088-point k-mesh for the density of states): 77 s on 16 vCPUs (AMD EPYC)."]}}